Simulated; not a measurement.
{"material": "Cmcm LaRh(010) on Pm-3m ScPt₃(100)", "family": "joints between two conductors", "design": {"substrate": "ScPt3", "film": "LaRh", "fit": 1}, "method": "One abrupt interface between two stoichiometric slabs in vacuum, at 0 K, with the film strained to the substrate. Indices are on the axes of each space group's standard setting. Each crystal was relaxed beforehand in r²SCAN+rVV10 in VASP. The learned potential PET-MAD ranked its faces and endings, and with D3 chose the arrangement, and but for magnetic metals and some other magnets set the film's thinning and inner displacements and each slab's far face, which DFT holds as they are. r²SCAN+rVV10 in our DFT code (PAW, 480 eV, dipole correction) relaxed up to 6 Å on each side of the interface, and the same atoms of each slab alone, for up to three pairs of endings. The values are those of the pair with the highest work of separation less the cost of its two cuts, which is the potential's less what the bare slabs gain in DFT.", "check_against_measurements": {"summary": "The works were compared with published values for 30 pairs. The 6 pairs of solid elements, whose values rest on estimated surface energies, were 0.27 J/m² off (root mean square), but the 24 of a metal on a carbide, nitride or boride, mostly measured as liquid drops and then raised by 28% (the median by which the solid metals' calculated surface energies exceed their liquids' measured surface tensions), were 1.3 J/m² too high on average, and their differences hardly beat predicting none (1.15 against 1.26 J/m²). The work functions of 41 faces, nearly all of elements, were 0.31 eV off, and 0.11 eV too low on average. Works between other compounds, and the distance, are unchecked. About a fifth of the library was added after this comparison: most of its magnets, ordered alloys and semimetals, every crystal of over 24 atoms, and those with Pr, Nd or a noble gas.", "properties": {"work of separation": {"bar": "missed, with an error in a change of 1.18 J/m², against a bar of 0.45 and 1.44 for predicting no change", "least_change_taken_as_resolved": "1.45 J/m²"}, "contact potential": {"bar": "missed, with an error in a change of 0.41 eV, against a bar of 0.30 and 0.82 for predicting no change", "least_change_taken_as_resolved": "0.45 eV"}}}, "warnings": ["Nothing tests how far the two crystals would react in time, or whether this interface could be grown. Other faces, endings or oxygen contents can give very different values."], "substrate": {"formula": "ScPt3", "space_group": "Pm-3m", "lattice_lengths_A": [3.973, 3.973, 3.973], "face": "(100)", "cells_in_the_ending": 1, "outer_planes_before_relaxing": "Pt₂, ScPt at 2.0 Å", "on_the_relaxed_bare_face": "each element's outermost atom lies at a depth of 0.0 Å for Pt and 1.8 Å for Sc", "bare_work_function_eV": 5.26}, "film": {"formula": "LaRh", "space_group": "Cmcm", "lattice_lengths_A": [3.966, 11.513, 4.098], "face": "(010)", "cells_in_the_ending": 1, "outer_planes_before_relaxing": "La, Rh at 0.6 Å, Rh at 2.6 Å", "on_the_relaxed_bare_face": "each element's outermost atom lies at a depth of 0.0 Å for La and 0.6 Å for Rh", "note": "The lattice lengths are the unstrained crystal's, and the bare levels the strained film's.", "bare_work_function_eV": 2.84}, "fit": "1 cell of LaRh(010) on 1 of ScPt₃(100), with [001] along [010], in 15.8 Å² and 20 atoms; the film is strained by +0.2% and −3.0% in the plane and +2.4% along its normal", "values": {"work_of_separation_J_per_m2": 3.39, "shortest_distance_across_A": 2.98, "contact_potential_eV": -2.42}, "standard_errors": {}, "definitions": {"work_of_separation_J_per_m2": "The energy to part the interface into two relaxed slabs, with the film still strained.", "shortest_distance_across_A": "The shortest distance between an atom of the substrate and one of the film.", "contact_potential_eV": "The film's work function less the substrate's, on the bare faces that join."}, "search": ["the learned potential PET-MAD, with D3's dispersion, relaxed 32 placings of 2 pairs of endings, and has a work of separation of 3.90 J/m² for this one", "ScPt₃ ends, before relaxing and in one cell of its face, in Pt₂, ScPt at 2.0 Å", "LaRh ends, before relaxing and in one cell of its face, in La, Rh at 0.6 Å, Rh at 2.6 Å"], "other_endings": ["in the same DFT with ScPt₃ ending in ScPt, Pt₂ at 2.0 Å, which ranks 0.75 J/m² behind: contact potential −1.81 eV and work of separation 2.61 J/m², with a bare work function of 4.65 eV for ScPt₃ and Rh–Pt nearest across (its joined cell's furthest atom, of Rh, moved 0.62 Å)"], "bonding": "shortest distance across 2.98 Å (La–Pt, the film's atom first); contacts within 1.17 times their covalent radii and 0.7 Å of both atoms' shortest: La–Pt 25.3 per nm² at 2.98 Å, Rh–Pt 25.3 per nm² at 3.04–3.05 Å", "structure": {"cell_A": [[3.973, 0.0, 0.0], [0.0, 3.973, 0.0], [0.0, 0.0, 34.56]], "symbols": "Sc Pt Pt Pt Sc Pt Pt Pt Sc Pt Pt Pt La Rh Rh La La Rh Rh La", "substrate_atoms": 12, "positions_from_the_learned_potential_A": [[0.0, 3.97, 6.87], [1.98, 1.99, 6.95], [0.0, 1.99, 8.89], [1.99, 0.0, 8.89], [3.97, 3.97, 10.89], [1.99, 1.99, 10.89], [3.97, 1.99, 12.85], [1.99, 0.0, 12.85], [3.97, 3.97, 14.84], [1.98, 1.99, 14.82], [3.97, 1.99, 16.78], [1.99, 0.0, 16.78], [2.01, 1.97, 27.69], [0.02, 3.95, 27.1], [2.01, 0.0, 25.04], [0.02, 1.99, 24.49], [2.0, 0.0, 21.97], [0.0, 1.99, 21.39], [1.98, 1.99, 18.96], [0.0, 0.0, 19.02]], "relaxed_positions_A": [[0.0, 3.97, 6.87], [1.98, 1.99, 6.95], [0.0, 1.99, 8.89], [1.99, 0.0, 8.89], [3.97, 3.97, 10.89], [1.99, 1.99, 10.89], [3.97, 1.99, 12.87], [1.99, 0.0, 12.88], [3.97, 3.97, 14.86], [1.99, 1.99, 14.85], [3.97, 1.99, 16.8], [1.99, 0.0, 16.8], [2.0, 1.97, 27.86], [0.0, 3.95, 27.28], [1.99, 0.0, 25.22], [0.01, 1.99, 24.67], [1.99, 0.0, 22.05], [0.0, 1.99, 21.45], [1.99, 1.99, 19.11], [0.0, 0.0, 19.02]], "largest_force_eV_per_A": 0.059}, "run_times": ["structure search with the learned potential PET-MAD and D3 (20 atoms): 107 s on 16 vCPUs (AMD EPYC).", "r²SCAN+rVV10 relaxation of a slab in our DFT code, 4 runs (12 to 20 atoms): 25 to 58 s each on 16 vCPUs (AMD EPYC, Intel Xeon).", "r²SCAN+rVV10 single point of a slab in our DFT code, 4 runs (12 to 20 atoms): 13 to 82 s each on 16 vCPUs (AMD EPYC, Intel Xeon).", "r²SCAN+rVV10 relaxation of a slab in our DFT code (8 atoms): 55 s on 16 vCPUs (Intel Xeon).", "r²SCAN+rVV10 single point of a slab in our DFT code (8 atoms): 32 s on 16 vCPUs (Intel Xeon)."]}